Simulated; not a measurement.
{"formula": "CeRh3", "space_group": "Pm-3m", "property": "relaxed structure and formation energy", "method": {"name": "r²SCAN", "program": "dft", "known_error": "On alloys and other crystals with few anions or none in our tests, it missed measured formation enthalpies by 0.05 eV per atom and volumes by 1.5% on average."}, "notes": ["A learned potential took the relaxation's first steps, and DFT finished it. No distortion of lower symmetry was looked for, except any that an order of spins or orbitals brings, so the crystal may be unstable against one.", "The hull is built from a list of measured and predicted phases of these elements, in the same method. Most of those were relaxed by a learned potential and then loosely by DFT, which in a few left the potential's cell as it was.", "In our tests the cohesive energies of 22 transition metals missed by 0.4 eV per atom on average, and a compound carries its elements' errors in proportion.", "The states at the Fermi level are averaged over about 0.1 eV.", "The formation energy is relative to fcc Ce and fcc Rh.", "r²SCAN leaves the 4f electron of trivalent Ce at the Fermi level, which can make an insulator a metal. A partly filled 4f shell has several states in r²SCAN, and a calculation can end in one that is up to 0.1 eV per atom above the lowest."], "caution": "Some of these results are doubtful; see the notes after them.", "values": {"formation_energy_eV_per_atom": -0.656, "energy_above_hull_meV_per_atom": 0, "cohesive_energy_eV_per_atom": 5.73, "band_gap_eV": 0.0, "states_at_fermi_level_per_eV_per_atom": 0.78, "unenhanced_sommerfeld_coefficient_mJ_per_K2_per_mol_of_atoms": 1.84, "density_g_per_cm3": 11.37, "volume_Å3_per_atom": 16.38, "magnetic_order": "none", "dimensions_of_bonding": 3, "is_polar": false, "nearest_neighbours_Å": {"Ce–Rh": 2.85}, "neighbours": {"Ce": "12 Rh at 2.85 Å [cuboctahedron]", "Rh": "4 Ce at 2.85 Å and 8 Rh at 2.85 Å [cuboctahedron]"}, "lowest_mixture_of_other_formulas": [{"formula": "Ce2Rh7", "space_group": "P6_3/mmc", "share_of_atoms": 0.75, "formation_energy_eV_per_atom": -0.53, "structure_is_by_analogy": true}, {"formula": "CeRh2", "space_group": "I4/mmm", "share_of_atoms": 0.25, "formation_energy_eV_per_atom": -0.77, "structure_is_from": "our own calculations"}], "energy_above_that_mixture_meV_per_atom": -66}, "measured": ["Measured at an unlisted temperature: a = 4.023 Å (Harris et al., Journal of the Less-Common Metals 29, 299, 1972; COD 1524497). The relaxed volume is 0.7% larger.", "Measured: Sommerfeld coefficient 3.5 mJ/(K²·mol of atoms) (extrapolated from above 6.5 K).", "Measured: Sommerfeld coefficient 3.5 mJ/(K²·mol of atoms) (AuCu3 type).", "Measured: band gap 0 eV (a metal, no gap).", "Measured: volume 16.28 Å³/atom (diffraction)."], "structure": {"cell": {"a": 4.032}, "sites": [["Ce", "1a", 0, 0, 0], ["Rh", "3c", 0, 0.5, 0.5]], "relaxed_in": "r²SCAN", "before_relaxation": {"source": "a measured one from the Crystallography Open Database", "space_group": "Pm-3m", "cell": {"a": 4.023}, "sites": [["Ce", "1a", 0, 0, 0], ["Rh", "3c", 0, 0.5, 0.5]]}}, "notes_on_the_results": {"notes": ["Learned potentials relaxed some other structures of this formula and put them higher, and DFT didn't calculate them, so one may still be lower. The nearest are in space groups P6_3/mmc and R-3m, and are estimated to lie about 55 and 55 meV per atom higher.", "The relaxed crystal is itself among the listed phases, one from the Materials Project, and the Materials Project or the COD lists a sample in its space group.", "No lower state came from starting with parallel or opposed spins. The first, coarse run had moments, which died in the relaxation."]}, "run_times": {"relaxation_and_ground_state": ["r²SCAN single point, 10 runs: from 8 s (4 atoms, 500 k-points, light settings) to 79 s (8 atoms, 216 k-points, spin-polarised, light settings) on 4 vCPUs (Intel Xeon), summing to 5.9 min.", "r²SCAN relaxation, 3 runs (4 atoms): from 54 s (3,456 k-points, 2 steps) to 70 s (9×9×9 k-mesh, spin-polarised, 4 steps) on 4 vCPUs (Intel Xeon), summing to 3.2 min.", "r²SCAN single point with band energies (4 atoms, 686 k-points, bands at 140 k-points): 19 s on 4 vCPUs (Intel Xeon).", "Together these used 37 vCPU-minutes."]}}